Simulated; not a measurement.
{"formula": "NaLiFe2P2", "space_group": "P4mm", "property": "magnetocrystalline anisotropy and orbital moments", "method": {"name": "r²SCAN with spin–orbit coupling, in the projected form, by second variation, summed by tetrahedra, without the spins' canting", "program": "dft", "known_error": "On 20 ferromagnetic metals in our tests, given their measured structures and orders, it had the measured easy direction for 16 and the anisotropy constant within a factor of two for 10, but another order can reverse its sign. r²SCAN has no unique form for spins that can tilt. On 60 random magnets with small cells, in the DFT code but with smearing, older PAW data and coarser k-meshes, the spin–orbit part in its multicollinear form, which we trust less, differed from the projected form's by a median of 21%, and had the other sign for 6."}, "notes": ["In the calculated order, spins are opposed in half of the Fe–Fe pairs at 2.71 Å and in all at 3.83 Å. The real crystal's pattern can be another.", "The anisotropy is for 0 K, and includes the dipolar energy. We haven't tested the orbital moments against measurements.", "The remaining notes are on the crystal's structure and ground state.", "r²SCAN puts the magnetic metals Cr, Fe and Co too low in energy beside many of their compounds, so one that has been made can seem unstable, most of all where that element is among its competing phases.", "In square sheets of Fe in tetrahedra, r²SCAN gives moments that are too large, and often a gap. Real crystals with such sheets are mostly metals, with smaller moments or, as in FeSe and LiFeAs, no magnetic order.", "r²SCAN can give a metal moments that are too large, or that the real one lacks, and can choose the wrong order."], "caution": "The crystal's structure or ground state is in some doubt; see the notes after the results.", "values": {"anisotropy_constant_MJ_per_m3": 0.019, "anisotropy_energy_meV_per_magnetic_atom": 0.0057, "easy_axis": "c", "hard_axis": "[110]", "direction_is_clear_of_the_k_point_error": true, "orbital_moments_μB": {"spins along c": {"Fe": 0.045}, "spins along [1 −1 0]": {"Fe": 0.047}}}, "structure": {"cell": {"a": 3.826, "c": 6.508}, "sites": [["Na", "1a", 0, 0, 0], ["Li", "1b", 0.5, 0.5, 0.3141], ["Fe", "2c", 0.5, 0, 0.6311], ["P", "1a", 0, 0, 0.4305], ["P", "1b", 0.5, 0.5, 0.8326]], "relaxed_in": "r²SCAN", "starting_structure": "a calculated one from the Open Quantum Materials Database"}, "ground_state": {"method": "r²SCAN", "program": "dft", "energy_above_hull_meV_per_atom": 19, "magnetic_order": "antiferromagnetic"}, "notes_on_the_results": {"notes": ["Spin–orbit coupling is added to the collinear state by second variation. In r²SCAN the spin moments within atomic spheres are Fe ±2.55 μB.", "The easiest direction is c. Spins along [1 −1 0] cost 0.0057 meV per magnetic atom more, and along [110], the hardest, 0.0183. The barrier between the first two is K = 0.0190 MJ/m³, to within about 0.0079 from the k-points and how they are summed. The order has less symmetry than the crystal, and these directions are for one of its domains.", "In meV per magnetic atom, the energy along [1 −1 0] less that along c is made of +0.047 from spin–orbit coupling in second variation with smearing, −0.004 from removing the smearing and −0.037 from the dipolar fields between the atoms (without a sample's shape). Half the change in each element's spin–orbit energy is Na +0.000, Li +0.000, Fe +0.061, P −0.015. That splits what two elements cause together equally between them, and would add up to the first part if second order were exact.", "Orbital moments are means over a site's atoms, projected on orthogonalised (Löwdin) atomic orbitals, in second variation, and positive where parallel to the atom's spin.", "The dipolar part is summed over the spin density of the run without spin–orbit coupling. It leaves out each atom's field on itself, taking an atom to be all the points that lie nearest to it. With touching spheres as the atoms, it would be −0.035 meV per magnetic atom, in place of −0.037.", "In its projected form, r²SCAN sees the spin density only along the direction that is being tested, so a tilt of the spins away from that direction has no exchange field. Symmetry lets the spins cant when they lie along some of these directions. The projected form leaves out the energy of that canting, which can exceed the whole anisotropy, and reverse its sign.", "The finest k-mesh has 1,944 points. The directions' energies are summed on it by tetrahedra, which have no smearing but converge more slowly with the k-mesh. The density, the spin and orbital moments and the elements' shares have a Gaussian smearing of 0.1 eV. The PAW data and the cutoff, of 561 eV, are the defaults of the DFT code.", "The remaining notes are on the crystal's structure and ground state.", "In its magnetic order, a distortion strains the crystal by up to 1.4%, which is averaged out in the structure that is given."]}, "run_times": {"this_property": ["r²SCAN single point (12 atoms, 243 k-points, spin-polarised): 23 s on 4 vCPUs (Intel Xeon).", "NumPy and SciPy, dipolar sum over the spin density: 4 s on 4 vCPUs (Intel Xeon).", "r²SCAN single point with force-theorem magnetic anisotropy, continued from the converged state (12 atoms, 243 k-points, 1,944-point k-mesh for the non-self-consistent bands, spin-polarised): 5.5 min on 4 vCPUs (Intel Xeon).", "Together these used 24 vCPU-minutes."]}}